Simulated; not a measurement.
{"step": "HI* + O* → OH* + I*", "face": "Ru(0001)", "about": "Part of a network of reactions for the thermal atomic layer deposition of Ru on itself. The slab was cut from the crystal at rev-vdW-DF2's lattice (a = 2.711, c = 4.276 Å), and is 6.4 Å thick, with its lowest 50% of atoms held. In rev-vdW-DF2's tests of this slab with Cl, CO and an adatom, a finer k-mesh than the energies' moved an energy of adsorption by up to 0.01 eV (0.5%), a wider cell (where the site was the same) by 0.01 eV (0.6%), and more held layers by 0.07 eV (3.3%), where the percentages are of those energies' mean size.", "method": "Plane-wave PAW DFT in our DFT code. rev-vdW-DF2 made the structures and vibrations, from starts that learned potentials proposed, and r²SCAN+rVV10, optB88-vdW and RPBE are single points on those structures. optB88-vdW is close kin to rev-vdW-DF2, so their agreement shows little, and RPBE has no dispersion, so it binds large fragments too weakly. A star marks what is adsorbed. Each fragment is alone in its cell on a clean face, where a film that grows is crowded and rough. Energies are electronic, with no zero-point energy unless they say so. The slab is Ru64, with its lowest 32 atoms held, in a cell of 1.02 nm² by 22.5 Å, with a dipole correction. Its k-mesh is 2×2 shifted for structures and 3×3 shifted for energies, which are extrapolated from a Gaussian smearing of 0.2 eV. Each energy had a search for lower electronic states. rev-vdW-DF2's also tested for a magnet, and the other methods have spin only where it found one. Wavenumbers are with the slab held still, so by the reduced mass the stretch of a bond to one of its atoms is too low, by up to about half where that atom is much the lighter. Reactants and products are each at their lowest found, and apart, from runs that aren't among those timed here. Atoms count as bonded within 1.22 times the sum of their covalent radii plus 0.1 Å, and hollows of different stacking aren't told apart.", "search": "The learned potential PET-MAD began 18 scans and 40 guesses with the bonds half made, and refined the lowest, which it also tried at 24 other places. Another learned potential climbed from 32 copies of the lowest tops. DFT tried 3 of the lowest paths, and a lower one may exist. Moves between sites and conformers are taken to be faster than the step. One calculator jumped between all these structures, which is the likely cause of any warning on its trajectory's energy.", "known_errors": ["Against 15 barriers of small molecules on Ru, Rh, Ir and NiAl, derived from measurements (three are those of functionals that match molecular beams, one of them RPBE), the mean absolute error was 0.41 eV (46% of the mean size) in rev-vdW-DF2, 0.50 (55%) in r²SCAN+rVV10, 0.35 (39%) in optB88-vdW and 0.16 (18%) in RPBE. On average rev-vdW-DF2 put the 7 from the gas 0.56 eV (77%) too low, the 5 splittings on the surface 0.29 eV (31%) too low and the 3 recombinations 0.28 eV (22%) too high. In rev-vdW-DF2, 29 differences between them of over 0.2 eV (0.87 on average) were 58% off, and 86% had the right sign. So rev-vdW-DF2 missed our pass mark (0.2 eV and 25%, with differences under 50% off and 85% right in sign). RPBE met it. Trends between faces are barely tested. No measured case had a halogen, a precursor or a large ligand, or was on Mo or a silicide.", "A random 162 steps were searched again on PET-MAD alone, about three times as hard and from another seed. In rev-vdW-DF2 its top was over 0.1 eV lower (about 14% of a typical barrier) in 24, and that much higher in 11. Only 10 of the lower ones were converged saddles that lead to the products, and those were at most 0.5 eV lower.", "As a test of the program alone, VASP made r²SCAN+rVV10 single points on the same structures for 1099 steps of smaller fragments without spin. Its barriers differed from our DFT code's by a mean 0.004 eV (0.6% of their mean size), and by at most 0.03."], "outcome": "The top is a saddle that was converged on DFT's forces, with a negative curvature along its mode. DFT relaxations from its two sides gave the structures before and after it. Those could stop at 0.05 eV/Å, so either may be a shelf and no true minimum.", "top_above_the_reactants_eV": {"rev-vdW-DF2": 0.02, "r²SCAN+rVV10": 0.02, "optB88-vdW": 0.02, "RPBE": 0.07, "range": "0.05 eV, of values near zero (0.00 eV without RPBE)"}, "reaction_energy_eV": {"rev-vdW-DF2": -1.69, "r²SCAN+rVV10": -1.84, "optB88-vdW": -1.62, "RPBE": -1.57, "range": "0.27 eV, 16% of their mean size (0.22 eV without RPBE)", "signs": "agree"}, "rates": {"about": "By transition-state theory, at kT/h over the highest in free energy of the top and the two sides, with no tunnelling, diffusion or count of equivalent paths. Where two fragments meet, a constant is per site, and is to be multiplied by both coverages. The adsorbate's atoms vibrate harmonically on a rigid slab, with imaginary modes and those under 50 cm⁻¹ raised to that, which understates the entropy of what is loosely bound.", "°C": [200, 300, 400], "forward": {"rev-vdW-DF2_zero_point_change_to_the_top_eV": -0.02, "rev-vdW-DF2_prefactor_over_the_top_at_300_°C_per_s": "1.3e+12", "log10_rate_constant_per_s": {"rev-vdW-DF2": [12.2, 12.2, 12.2], "r²SCAN+rVV10": [12.1, 12.1, 12.1], "optB88-vdW": [12.2, 12.2, 12.2], "RPBE": [11.6, 11.7, 11.8], "range": [0.6, 0.5, 0.4], "range_without_RPBE": [0.1, 0.1, 0.1]}}, "backward": {"rev-vdW-DF2_zero_point_change_to_the_top_eV": -0.14, "rev-vdW-DF2_prefactor_over_the_top_at_300_°C_per_s": "4.6e+12", "log10_rate_constant_per_s": {"rev-vdW-DF2": [-4.0, -1.1, 1.0], "r²SCAN+rVV10": [-5.7, -2.5, -0.2], "optB88-vdW": [-3.3, -0.5, 1.5], "RPBE": [-3.4, -0.6, 1.4], "range": [2.4, 2.0, 1.7], "range_without_RPBE": [2.4, 2.0, 1.7]}}}, "in_rev-vdW-DF2": {"apart": {"HI*": "I to 1 Ru", "O*": "O to 3 Ru", "I*": "I to 3 Ru", "OH*": "O to 3 Ru"}, "along_the_path": {"before": {"eV_against_the_top_on_the_structures_mesh": -0.05, "parting_I1–H2_Å": 1.66, "forming_H2–O3_Å": 2.69, "bonded": "I to 1 Ru; O to 3 Ru"}, "top": {"eV_against_the_top_on_the_structures_mesh": 0.0, "parting_I1–H2_Å": 1.71, "forming_H2–O3_Å": 1.71, "bonded": "I to 1 Ru; O to 3 Ru"}, "after": {"eV_against_the_top_on_the_structures_mesh": -1.66, "parting_I1–H2_Å": 4.21, "forming_H2–O3_Å": 0.97, "bonded": "I to 3 Ru; O to 3 Ru"}}, "at_the_top": {"bonds_to_the_slab_Å": {"I1–Ru(s)": [2.74], "O3–Ru(s)": [2.04, 2.04, 2.04]}, "own_bonds_Å": {"I1–H2": 1.71}, "bader_charge_e": -0.74, "bader_charges_e": {"I1": 0.06, "H2": 0.12, "O3": -0.92}, "work_function_eV": {"clean": 5.3, "with_it": 4.83}, "d_band_centre_of_the_bonded_atoms_when_clean_eV": -1.46, "largest_move_of_a_slab_atom_Å": 0.1, "wavenumbers_cm-1": "244i 22 86 110 332 395 467 518 1518", "structure_Å": "I1 0.00 0.00 2.76; H2 -1.47 -0.84 2.53; O3 -2.48 -1.42 1.27; Ru(s) 0.24 0.15 0.04; Ru(s) -3.92 -2.25 0.08; Ru(s) -1.09 -2.27 0.04; Ru(s) -2.52 0.21 0.04"}}, "run_times": ["a search for a fragment's poses with the learned potential PET-MAD (66 atoms): 152 s on 16 vCPUs (AMD EPYC).", "a search for a step's saddles with the learned potential PET-MAD (67 atoms): 1,208 s on 16 vCPUs (AMD EPYC).", "rev-vdW-DF2 search for a saddle and its ends in our DFT code, with the learned potential PET-MAD choosing the steps, 2 runs (67 atoms): 465 to 686 s each on 16 vCPUs (AMD EPYC).", "rev-vdW-DF2 relaxation of a slab in our DFT code (64 atoms): 29 s on 16 vCPUs (AMD EPYC).", "rev-vdW-DF2 single point on a slab in our DFT code, with a search for lower electronic states, 3 runs (64 to 67 atoms): 16 to 559 s each on 16 vCPUs (AMD EPYC, Intel Xeon).", "r²SCAN+rVV10 single point on a slab in our DFT code, with a search for lower electronic states, 2 runs (64 to 67 atoms): 130 to 149 s each on 16 vCPUs (AMD EPYC).", "optB88-vdW single point on a slab in our DFT code, with a search for lower electronic states, 2 runs (64 to 67 atoms): 32 to 57 s each on 16 vCPUs (AMD EPYC).", "RPBE single point on a slab in our DFT code, with a search for lower electronic states, 2 runs (64 to 67 atoms): 24 to 42 s each on 16 vCPUs (AMD EPYC).", "searches for saddles and their ends with a learned potential, and not DFT (67 atoms): 12 s on one shared H100.", "rev-vdW-DF2 force constants of an adsorbate by finite differences in our DFT code (67 atoms): 266 s on 16 vCPUs (AMD EPYC)."]}